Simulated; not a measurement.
{"series": "Ions by the loss of F from MMeF3, in the gas", "what_changes": "the central atom, M", "about": "These values are gathered from the members' own records, and the series may have further members that aren't given here. A pair of members is compared in the methods that have both. The methods disagree on it if two put it in opposite orders, each by more than any stated margin, and it's otherwise too close to tell if one is within that margin. Signs are counted likewise. A percentage is null where the mean size is within the margin. Agreement between methods doesn't show that they're right.", "quantities": [{"quantity": "the threshold at 0 K of dissociative attachment, with the electron on what is lost, in eV", "methods_and_checks": ["A threshold is the least energy that an electron has to bring for the parts at rest, with no barrier or resonance calculated, and a negative one means that the step gives out energy. Single points in PySCF, in a triple-zeta basis with diffuse functions (quadruple zeta for CCSD(T)), on ωB97X-D3(BJ) structures, with a shared spin–orbit shift and, unless the value is vertical, zero-point energy. A member may never have been made. Each ion has the lowest form that any start reached. Other isomers weren't searched for, and may lie lower. Thresholds of attachment aren't checked against measurements."], "members": [{"member": "e⁻ + TiMeF3 → TiMeF2 + F⁻", "ωB97M-V": 2.56, "PBE0-D3(BJ)": 2.68, "r²SCAN-D4": 3.0, "B2GP-PLYP-D3(BJ)": 2.67, "CCSD(T)": 2.77}, {"member": "e⁻ + ZrMeF3 → ZrMeF2 + F⁻", "ωB97M-V": 3.52, "PBE0-D3(BJ)": 3.49, "r²SCAN-D4": 3.55, "B2GP-PLYP-D3(BJ)": 3.5, "CCSD(T)": 3.55}, {"member": "e⁻ + HfMeF3 → HfMeF2 + F⁻", "ωB97M-V": 3.79, "PBE0-D3(BJ)": 3.73, "r²SCAN-D4": 3.81, "B2GP-PLYP-D3(BJ)": 3.77, "CCSD(T)": 3.8}, {"member": "e⁻ + MoMeF3 → MoMeF2 + F⁻", "ωB97M-V": 1.72, "PBE0-D3(BJ)": 1.75, "r²SCAN-D4": 1.94, "B2GP-PLYP-D3(BJ)": 1.73, "CCSD(T)": 1.71}, {"member": "e⁻ + RuMeF3 → RuMeF2 + F⁻", "note": "The singlet of RuMeF3 lies too close to its triplet to be sure of its spin.", "ωB97M-V": -0.09, "PBE0-D3(BJ)": -0.02, "r²SCAN-D4": 0.27, "B2GP-PLYP-D3(BJ)": -0.16, "CCSD(T)": -0.13}, {"member": "e⁻ + IrMeF3 → IrMeF2 + F⁻", "note": "The doublet of IrMeF3 lies too close to its quartet to be sure of its spin.", "ωB97M-V": -0.61, "PBE0-D3(BJ)": -0.45, "r²SCAN-D4": -0.14, "B2GP-PLYP-D3(BJ)": -0.72, "CCSD(T)": -0.7}, {"member": "e⁻ + SiMeF3 → SiMeF2 + F⁻", "ωB97M-V": 3.74, "PBE0-D3(BJ)": 3.56, "r²SCAN-D4": 3.61, "B2GP-PLYP-D3(BJ)": 3.64, "CCSD(T)": 3.77}, {"member": "e⁻ + GeMeF3 → GeMeF2 + F⁻", "ωB97M-V": 2.14, "PBE0-D3(BJ)": 2.13, "r²SCAN-D4": 2.14, "B2GP-PLYP-D3(BJ)": 2.17, "CCSD(T)": 2.31}, {"member": "e⁻ + SnMeF3 → SnMeF2 + F⁻", "ωB97M-V": 1.53, "PBE0-D3(BJ)": 1.49, "r²SCAN-D4": 1.5, "B2GP-PLYP-D3(BJ)": 1.48, "CCSD(T)": 1.64}], "agreement": {"margin": 0.05, "all methods": {"on_each_member's_sign": {"agree": 8, "disagree": 1}, "on_each_pair's_order": {"agree": 35, "disagree": 0, "too_close_to_tell": 1}}, "PBE0-D3(BJ) against ωB97M-V": {"on_each_member's_sign": {"agree": 8, "disagree": 0, "too_close_to_tell": 1}, "on_each_pair's_order": {"agree": 35, "disagree": 0, "too_close_to_tell": 1}, "mean_difference": 0.00667, "mean_absolute_difference_as_percent_of_the_mean_size": 3.6, "mean_absolute_difference_in_changes_between_members_as_percent_of_their_mean_size": 6.4}, "r²SCAN-D4 against ωB97M-V": {"on_each_member's_sign": {"agree": 8, "disagree": 1}, "on_each_pair's_order": {"agree": 35, "disagree": 0, "too_close_to_tell": 1}, "mean_difference": 0.153, "mean_absolute_difference_as_percent_of_the_mean_size": 8.6, "mean_absolute_difference_in_changes_between_members_as_percent_of_their_mean_size": 13.9}, "B2GP-PLYP-D3(BJ) against ωB97M-V": {"on_each_member's_sign": {"agree": 9, "disagree": 0}, "on_each_pair's_order": {"agree": 35, "disagree": 0, "too_close_to_tell": 1}, "mean_difference": -0.0244, "mean_absolute_difference_as_percent_of_the_mean_size": 2.6, "mean_absolute_difference_in_changes_between_members_as_percent_of_their_mean_size": 4.3}, "CCSD(T) against ωB97M-V": {"on_each_member's_sign": {"agree": 9, "disagree": 0}, "on_each_pair's_order": {"agree": 35, "disagree": 0, "too_close_to_tell": 1}, "mean_difference": 0.0467, "mean_absolute_difference_as_percent_of_the_mean_size": 3.6, "mean_absolute_difference_in_changes_between_members_as_percent_of_their_mean_size": 6.2}}}, {"quantity": "the threshold at 0 K of dissociative ionisation, in eV", "methods_and_checks": ["A threshold is the least energy that an electron has to bring for the parts at rest, with no barrier or resonance calculated, and a negative one means that the step gives out energy. Single points in PySCF, in a triple-zeta basis with diffuse functions (quadruple zeta for CCSD(T)), on ωB97X-D3(BJ) structures, with a shared spin–orbit shift and, unless the value is vertical, zero-point energy. A member may never have been made. Each ion has the lowest form that any start reached. Other isomers weren't searched for, and may lie lower. The check that follows covers only the members that are marked as within it. On 16 measured thresholds of dissociative ionisation (of halomethanes, three hydrides and three carbonyls), ωB97M-V is off by a mean of 0.25 eV (2.1%), which passes the limit of 3% that was set beforehand, as do its trends."], "members": [{"member": "e⁻ + TiMeF3 → TiMeF2⁺ + F + 2 e⁻", "ωB97M-V": 14.33, "PBE0-D3(BJ)": 14.23, "r²SCAN-D4": 14.35, "B2GP-PLYP-D3(BJ)": 14.39, "CCSD(T)": 14.47}, {"member": "e⁻ + ZrMeF3 → ZrMeF2⁺ + F + 2 e⁻", "ωB97M-V": 14.11, "PBE0-D3(BJ)": 13.96, "r²SCAN-D4": 14.04, "B2GP-PLYP-D3(BJ)": 14.15, "CCSD(T)": 14.21}, {"member": "e⁻ + HfMeF3 → HfMeF2⁺ + F + 2 e⁻", "ωB97M-V": 14.39, "PBE0-D3(BJ)": 14.24, "r²SCAN-D4": 14.37, "B2GP-PLYP-D3(BJ)": 14.42, "CCSD(T)": 14.46}, {"member": "e⁻ + MoMeF3 → MoMeF2⁺ + F + 2 e⁻", "ωB97M-V": 13.54, "PBE0-D3(BJ)": 13.44, "r²SCAN-D4": 13.52, "B2GP-PLYP-D3(BJ)": 13.51, "CCSD(T)": 13.54}, {"member": "e⁻ + RuMeF3 → RuMeF2⁺ + F + 2 e⁻", "note": "The singlet of RuMeF3 lies too close to its triplet to be sure of its spin. The triplet of RuMeF2⁺ lies too close to its quintet to be sure of its spin.", "ωB97M-V": 13.0, "PBE0-D3(BJ)": 12.75, "r²SCAN-D4": 12.85, "B2GP-PLYP-D3(BJ)": 12.83, "CCSD(T)": 12.85}, {"member": "e⁻ + IrMeF3 → IrMeF2⁺ + F + 2 e⁻", "note": "The doublet of IrMeF3 lies too close to its quartet to be sure of its spin.", "ωB97M-V": 12.58, "PBE0-D3(BJ)": 12.48, "r²SCAN-D4": 12.79, "B2GP-PLYP-D3(BJ)": 12.49, "CCSD(T)": 12.52}, {"member": "e⁻ + SiMeF3 → SiMeF2⁺ + F + 2 e⁻", "ωB97M-V": 14.6, "PBE0-D3(BJ)": 14.53, "r²SCAN-D4": 14.67, "B2GP-PLYP-D3(BJ)": 14.63, "CCSD(T)": 14.77}, {"member": "e⁻ + GeMeF3 → GeMeF2⁺ + F + 2 e⁻", "ωB97M-V": 13.72, "PBE0-D3(BJ)": 13.63, "r²SCAN-D4": 13.78, "B2GP-PLYP-D3(BJ)": 13.76, "CCSD(T)": 13.88}, {"member": "e⁻ + SnMeF3 → SnMeF2⁺ + F + 2 e⁻", "ωB97M-V": 13.21, "PBE0-D3(BJ)": 13.07, "r²SCAN-D4": 13.22, "B2GP-PLYP-D3(BJ)": 13.18, "CCSD(T)": 13.32}], "agreement": {"margin": 0.05, "all methods": {"on_each_member's_sign": {"agree": 9, "disagree": 0}, "on_each_pair's_order": {"agree": 35, "disagree": 0, "too_close_to_tell": 1}}, "PBE0-D3(BJ) against ωB97M-V": {"on_each_member's_sign": {"agree": 9, "disagree": 0}, "on_each_pair's_order": {"agree": 35, "disagree": 0, "too_close_to_tell": 1}, "mean_difference": -0.128, "mean_absolute_difference_as_percent_of_the_mean_size": 0.9, "mean_absolute_difference_in_changes_between_members_as_percent_of_their_mean_size": 6.9}, "r²SCAN-D4 against ωB97M-V": {"on_each_member's_sign": {"agree": 9, "disagree": 0}, "on_each_pair's_order": {"agree": 35, "disagree": 0, "too_close_to_tell": 1}, "mean_difference": 0.0122, "mean_absolute_difference_as_percent_of_the_mean_size": 0.5, "mean_absolute_difference_in_changes_between_members_as_percent_of_their_mean_size": 13.7}, "B2GP-PLYP-D3(BJ) against ωB97M-V": {"on_each_member's_sign": {"agree": 9, "disagree": 0}, "on_each_pair's_order": {"agree": 35, "disagree": 0, "too_close_to_tell": 1}, "mean_difference": -0.0133, "mean_absolute_difference_as_percent_of_the_mean_size": 0.4, "mean_absolute_difference_in_changes_between_members_as_percent_of_their_mean_size": 10.0}, "CCSD(T) against ωB97M-V": {"on_each_member's_sign": {"agree": 9, "disagree": 0}, "on_each_pair's_order": {"agree": 35, "disagree": 0, "too_close_to_tell": 1}, "mean_difference": 0.06, "mean_absolute_difference_as_percent_of_the_mean_size": 0.8, "mean_absolute_difference_in_changes_between_members_as_percent_of_their_mean_size": 15.0}}}, {"quantity": "the threshold at 0 K of dissociative attachment, with the electron on what remains, in eV", "methods_and_checks": ["A threshold is the least energy that an electron has to bring for the parts at rest, with no barrier or resonance calculated, and a negative one means that the step gives out energy. Single points in PySCF, in a triple-zeta basis with diffuse functions (quadruple zeta for CCSD(T)), on ωB97X-D3(BJ) structures, with a shared spin–orbit shift and, unless the value is vertical, zero-point energy. A member may never have been made. Each ion has the lowest form that any start reached. Other isomers weren't searched for, and may lie lower. Thresholds of attachment aren't checked against measurements."], "members": [{"member": "e⁻ + TiMeF3 → TiMeF2⁻ + F", "note": "The singlet of TiMeF2⁻ lies too close to its triplet to be sure of its spin.", "ωB97M-V": 5.05, "PBE0-D3(BJ)": 5.04, "r²SCAN-D4": 5.56, "B2GP-PLYP-D3(BJ)": 5.22, "CCSD(T)": 5.31}, {"member": "e⁻ + ZrMeF3 → ZrMeF2⁻ + F", "ωB97M-V": 6.06, "PBE0-D3(BJ)": 6.02, "r²SCAN-D4": 6.2, "B2GP-PLYP-D3(BJ)": 6.03, "CCSD(T)": 5.95}, {"member": "e⁻ + HfMeF3 → HfMeF2⁻ + F", "ωB97M-V": 6.23, "PBE0-D3(BJ)": 6.14, "r²SCAN-D4": 6.35, "B2GP-PLYP-D3(BJ)": 6.19, "CCSD(T)": 6.09}, {"member": "e⁻ + MoMeF3 → MoMeF2⁻ + F", "ωB97M-V": 4.03, "PBE0-D3(BJ)": 3.96, "r²SCAN-D4": 4.24, "B2GP-PLYP-D3(BJ)": 4.04, "CCSD(T)": 3.94}, {"member": "e⁻ + RuMeF3 → RuMeF2⁻ + F", "note": "The singlet of RuMeF3 lies too close to its triplet to be sure of its spin.", "ωB97M-V": 1.3, "PBE0-D3(BJ)": 1.45, "r²SCAN-D4": 1.82, "B2GP-PLYP-D3(BJ)": 1.32, "CCSD(T)": 1.3}, {"member": "e⁻ + IrMeF3 → IrMeF2⁻ + F", "note": "The doublet of IrMeF3 lies too close to its quartet to be sure of its spin.", "ωB97M-V": 0.48, "PBE0-D3(BJ)": 0.67, "r²SCAN-D4": 1.15, "B2GP-PLYP-D3(BJ)": 0.41, "CCSD(T)": 0.39}, {"member": "e⁻ + SiMeF3 → SiMeF2⁻ + F", "ωB97M-V": 5.36, "PBE0-D3(BJ)": 5.31, "r²SCAN-D4": 5.51, "B2GP-PLYP-D3(BJ)": 5.48, "CCSD(T)": 5.5}, {"member": "e⁻ + GeMeF3 → GeMeF2⁻ + F", "ωB97M-V": 2.95, "PBE0-D3(BJ)": 2.97, "r²SCAN-D4": 3.07, "B2GP-PLYP-D3(BJ)": 3.08, "CCSD(T)": 3.14}, {"member": "e⁻ + SnMeF3 → SnMeF2⁻ + F", "ωB97M-V": 2.0, "PBE0-D3(BJ)": 1.96, "r²SCAN-D4": 2.07, "B2GP-PLYP-D3(BJ)": 1.96, "CCSD(T)": 2.08}], "agreement": {"margin": 0.05, "all methods": {"on_each_member's_sign": {"agree": 9, "disagree": 0}, "on_each_pair's_order": {"agree": 35, "disagree": 0, "too_close_to_tell": 1}}, "PBE0-D3(BJ) against ωB97M-V": {"on_each_member's_sign": {"agree": 9, "disagree": 0}, "on_each_pair's_order": {"agree": 36, "disagree": 0}, "mean_difference": 0.00667, "mean_absolute_difference_as_percent_of_the_mean_size": 2.0, "mean_absolute_difference_in_changes_between_members_as_percent_of_their_mean_size": 4.2}, "r²SCAN-D4 against ωB97M-V": {"on_each_member's_sign": {"agree": 9, "disagree": 0}, "on_each_pair's_order": {"agree": 35, "disagree": 0, "too_close_to_tell": 1}, "mean_difference": 0.279, "mean_absolute_difference_as_percent_of_the_mean_size": 7.5, "mean_absolute_difference_in_changes_between_members_as_percent_of_their_mean_size": 9.7}, "B2GP-PLYP-D3(BJ) against ωB97M-V": {"on_each_member's_sign": {"agree": 9, "disagree": 0}, "on_each_pair's_order": {"agree": 36, "disagree": 0}, "mean_difference": 0.03, "mean_absolute_difference_as_percent_of_the_mean_size": 1.9, "mean_absolute_difference_in_changes_between_members_as_percent_of_their_mean_size": 4.0}, "CCSD(T) against ωB97M-V": {"on_each_member's_sign": {"agree": 9, "disagree": 0}, "on_each_pair's_order": {"agree": 36, "disagree": 0}, "mean_difference": 0.0267, "mean_absolute_difference_as_percent_of_the_mean_size": 3.3, "mean_absolute_difference_in_changes_between_members_as_percent_of_their_mean_size": 6.8}}}]}